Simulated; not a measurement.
{"subject": "Segregation of F as an interstitial to the coincidence interface of NiAl(110) with Si-terminated 3C-SiC(111)", "series": ["Guests as interstitials at the coincidence interface of NiAl(110) with Si-terminated 3C-SiC(111), in which the guest changes", "F as an interstitial at the interfaces of NiAl (CsCl type), in which the other material or the faces that meet changes"], "method": "Plane-wave PAW r²SCAN, at a cutoff of 570 eV, with no spin–orbit coupling, zero-point energy or entropy. The periodic cell has 232 sites and one guest for every 1.16 nm² of the interface, 8.1 Å from its images. Its size is fixed, and its second interface, whose atoms are held, is 12.2 Å away across the NiAl. The learned potential PET-MAD proposed forms at the interface from 66 starts. r²SCAN relaxed 7 of those forms, mostly the likeliest to be lowest. The perfect crystal, in a cell of 128 sites, was searched likewise. Throughout, the perfect crystal included, the guest is an added atom. It may prefer another sort of site, which isn't compared here. A guest beside a vacancy wasn't tried, and a large one may lie lower there. Nor was it tried on the sites of the SiC or inside that, where it may lie lower. Relaxations ran to 0.015 eV/Å, looser than the program's default, on 3 k-points with a Gaussian smearing of 0.25 eV. Each energy is a single point on 22 k-points, at a smearing of 0.15 eV, with a search for lower electronic states, extrapolated to no smearing. In those the program solves a few k-points and interpolates to the rest, which isn't its default, and the search's trials take a coarser mesh. The other cells' meshes are about as dense. The other methods are such single points on r²SCAN's lowest structures, scaled to their own volume of NiAl: PBEsol (510 eV, lengths × 0.9993) and RPBE (510 eV, lengths × 1.0186). Neighbours are an element's atoms up to 1.25 times as far as its nearest. A Bader charge is left out where the program warned that the basins are ill-defined. A segregation energy is a form's energy less that of the guest's lowest form in the perfect crystal, so a negative one means that the interface binds it. Whether the guest would dissolve or precipitate isn't tested.", "known_errors": "In our tests on 6 cases at interfaces, twice the area moved the lowest segregation energy by 0.04 eV on average (8% of the mean size, and at most 0.11 eV), and the change in the work of separation by 0.07 eV on average (8% of the mean size, and at most 0.18 eV). Harder searches on other potentials found a form over 0.05 eV lower, in the bulk or at the interface, in none of 20 random cases, and on the faces in 4 of 20. None of those tests had a compound wire or SiO2. An added guest in a conducting compound has many forms. ", "lab_check": "Too few measurements could be compared to pass or fail our segregation energies at interfaces. Against the only one, a loosely measured enthalpy at Al's interface with Al₂O₃, r²SCAN bound the guest too weakly, by 57% of the measured size.", "clean_interface": {"method": "r²SCAN", "surface_cells_of_wire_and_partner": [10, 14], "angle_between_their_shortest_lattice_vectors_deg": 10.9, "wire_strain_percent": 0, "partner_principal_strains_percent": [1.4, -0.6], "wire_thickness_A": 12.2, "partner_thickness_A": 10.4, "wire_atoms_in_a_full_layer": 20, "wire_atoms_added_at_the_interface": 0, "wires_outer_layers": [{"atoms": 20, "spacing_from_the_partners_first_layer_A": 2.3}], "pairs_across_the_interface": {"Al-C": {"shortest_A": 3.08}, "Al-Si": {"shortest_A": 2.46, "within_2.78_A": {"pairs_per_nm2": 5.2, "mean_A": 2.58}}, "Ni-C": {"shortest_A": 2.21, "within_2.4_A": {"pairs_per_nm2": 0.9, "mean_A": 2.21}}, "Ni-Si": {"shortest_A": 2.33, "within_2.82_A": {"pairs_per_nm2": 11.2, "mean_A": 2.45}}}, "work_of_separation_J_m2": 3.04, "work_of_adhesion_against_a_perfect_face_J_m2": 3.04, "work_of_parting_one_layer_within_the_wire_J_m2": 3.46, "found_by": "learned potentials' searches over translations and the number of the wire's formula units, with the lowest forms relaxed in r²SCAN. The orientation and termination were chosen, and the interface was kept sharp."}, "in_the_perfect_crystal": [{"form": "interstitial", "r²SCAN": {"nearest_site_of_the_clean_cell_A": 1.5, "guest_to_neighbours_A": {"Al": [1.78, 1.78], "Ni": [2.1, 2.11, 2.59, 2.6]}, "guest_Voronoi_volume_A3": 9.3, "largest_move_of_the_host_A": 0.37}}], "at_the_interface": [{"form": "interstitial, on the plane", "such_places_per_nm2": 0.86, "r²SCAN": {"nearest_site_of_the_clean_cell_A": 1.33, "guest_to_neighbours_A": {"Si": [1.69], "Al": [1.74]}, "guest_Voronoi_volume_A3": 11.9, "largest_move_of_the_host_A": 0.42, "guest_Bader_charge_e": -1.0, "segregation_energy_eV": -2.9}}, {"form": "interstitial, on the plane", "such_places_per_nm2": 0.86, "r²SCAN": {"nearest_site_of_the_clean_cell_A": 1.33, "guest_to_neighbours_A": {"Si": [1.69], "Al": [1.81], "Ni": [2.1]}, "guest_Voronoi_volume_A3": 11.6, "largest_move_of_the_host_A": 0.55, "guest_Bader_charge_e": -0.99, "segregation_energy_eV": -2.7}}, {"form": "interstitial, on the plane", "such_places_per_nm2": 0.86, "r²SCAN": {"nearest_site_of_the_clean_cell_A": 1.27, "guest_to_neighbours_A": {"Si": [1.66], "Al": [1.72]}, "guest_Voronoi_volume_A3": 12.0, "largest_move_of_the_host_A": 0.46, "guest_Bader_charge_e": -1.01, "segregation_energy_eV": -2.58}}, {"form": "interstitial, 0.2 Å from the plane", "such_places_per_nm2": 0.86, "r²SCAN": {"nearest_site_of_the_clean_cell_A": 1.3, "guest_to_neighbours_A": {"Si": [1.7], "Al": [1.85], "Ni": [2.06]}, "guest_Voronoi_volume_A3": 11.6, "largest_move_of_the_host_A": 0.65, "guest_Bader_charge_e": -0.99, "segregation_energy_eV": -2.57}}, {"form": "interstitial, 0.1 Å from the plane", "such_places_per_nm2": 0.86, "r²SCAN": {"nearest_site_of_the_clean_cell_A": 1.32, "guest_to_neighbours_A": {"Si": [1.69], "Al": [1.76], "Ni": [2.2, 2.63]}, "guest_Voronoi_volume_A3": 11.6, "largest_move_of_the_host_A": 0.48, "guest_Bader_charge_e": -1.0, "segregation_energy_eV": -2.54}}], "lowest_form": {"segregation_energy_eV": {"r²SCAN": -2.9, "PBEsol": -2.63, "RPBE": -2.57}, "agreement": "The methods agree on the sign. In r²SCAN, PBEsol and RPBE the interface binds the guest. They span 0.33 eV, or 11% of the largest."}, "cohesion": {"method": "The cell is parted between its two materials by 13 Å of vacuum, with a dipole correction, and relaxed. The change in the work of separation is the guest's energy on the faces less that in its lowest form at the interface (Rice and Wang's measure), so a positive one strengthens it and a negative one embrittles it. This is ideal brittle parting, with no plasticity, and it matters only as far as the guest gathers there. r²SCAN relaxed 7 of the potential's forms on the faces. The two materials stay joined at the cell's second interface.", "lab_check": "This sort missed its lab check, of the sign of a guest's effect on adhesion. With the guest in the lowest form that counted on either face, r²SCAN (in some cases r²SCAN+rVV10) had the right sign in 12 of 13 cases where it lowers a measured adhesion, and in 6 of 11 where it raises one (3 of 11 before we found values on oxides' faces unsound, and stopped counting them). With the guest kept on the wire's face those were 9 of 13 and 9 of 11. Most of the measurements are loose, and a bare face can be far more reactive than a real one.", "doubts": ["Some of these results are doubtful; see the notes after them."], "with_the_guest_on_the_face_of_the_wire": {"form": "added, 1.9 Å beyond the outermost plane of the face of NiAl", "r²SCAN": {"guest_to_neighbours_A": {"Al": [1.68]}, "largest_move_of_the_host_A": 0.24, "guest_Bader_charge_e": -0.9, "change_in_work_function_eV": 0.39, "segregation_energy_eV": -3.86}, "change_in_work_of_separation_eV_per_guest": {"r²SCAN": -0.96, "PBEsol": -1.17, "RPBE": -1.28}, "at_this_coverage": {"r²SCAN": {"J_m2": -0.13, "percent_of_the_clean_work": -4.4}}, "agreement": "The methods agree on the sign. In r²SCAN, PBEsol and RPBE it lowers the work of this parting, which isn't the easiest. They span 0.32 eV, or 25% of the largest."}, "with_the_guest_on_the_face_of_the_other_material": {"form": "added, 1.6 Å beyond the outermost plane of the face of SiC", "r²SCAN": {"guest_to_neighbours_A": {"Si": [1.6]}, "largest_move_of_the_host_A": 0.02, "guest_Bader_charge_e": -0.89, "change_in_work_function_eV": 0.12, "segregation_energy_eV": -5.79}, "change_in_work_of_separation_eV_per_guest": {"r²SCAN": -2.89, "PBEsol": -3.07, "RPBE": -3.0}, "at_this_coverage": {"r²SCAN": {"J_m2": -0.4, "percent_of_the_clean_work": -13.1}}, "agreement": "The methods agree on the sign. In r²SCAN, PBEsol and RPBE it lowers the work of separation of the interface. They span 0.18 eV, or 6% of the largest."}, "notes_on_the_results": {"doubts": ["In r²SCAN, PBEsol and RPBE, on the faces, the cell without the guest is magnetic, and the guest can change its moments."]}}, "structure": {"about": "The lowest form at the interface, relaxed in r²SCAN, in Å, from the guest outwards. The interface is normal to z.", "cell": [[0.0, 8.099, 0.0], [-14.318, 0.0, 0.0], [-0.861, 0.556, 22.527]], "atoms": "F 0.00 0.00 0.00; Si 0.02 0.29 1.66; Al 0.21 1.05 -1.38; Ni -1.54 -1.44 -1.10; Ni 1.87 -1.47 -0.95; C 1.41 -0.85 2.01; C -1.68 -0.28 2.01; C 0.38 2.06 1.92; Si 1.09 -2.56 1.26; Si -1.98 -2.00 1.22; Al -2.78 0.81 -1.12; Al 0.20 -1.27 -3.02; Si 3.07 -0.29 1.30; Ni -1.23 2.92 -1.15; Al 3.12 0.70 -1.17; Si -3.02 0.91 1.32; Ni -1.33 0.76 -3.09; Al 0.23 -3.28 -1.13; Ni 1.78 2.76 -1.17; Si 2.06 2.62 1.15; Si -1.02 3.17 1.18; Ni 1.69 0.74 -3.15; C -0.62 -3.17 1.88; C 3.43 1.48 1.86; Si 1.43 -0.85 3.88; C -2.67 2.63 1.96; Si -1.68 -0.27 3.88; Al 0.20 2.86 -3.18; Al -2.78 -1.26 -3.12; Si 0.39 2.08 3.82; Al -2.80 -3.32 -1.13; Al 3.11 -1.30 -3.07; Ni -4.34 -1.27 -1.13; C -0.29 -1.42 4.47; Ni -1.28 -3.28 -3.13; Ni 4.50 -1.39 -0.33; Al 3.20 -3.39 -1.17; C 2.44 -3.74 1.88; C 1.76 0.92 4.43; Ni 1.72 -3.32 -3.12; C -1.31 1.49 4.45; C -3.69 -2.59 1.86; Si -0.63 -3.15 3.78; Al -2.76 2.80 -3.09; C 4.49 -1.41 1.89; C -4.74 0.32 1.89; Al 0.16 0.74 -5.11; Ni -4.22 2.91 -1.02; Al 3.11 2.75 -3.18; Ni -4.20 0.77 -3.11; Si 3.45 1.48 3.76; Si -5.03 -1.42 1.15; Si -2.67 2.64 3.82; Ni -1.26 -1.29 -5.07; Si 4.15 -3.17 1.30; Ni 4.59 2.66 -1.11; Ni 1.62 -1.28 -5.09; Ni 4.50 0.78 -3.24; C 2.80 -2.00 4.43; Si -4.04 3.72 1.24; Si 5.12 2.08 1.17; C -3.38 -0.84 4.45; Al -5.64 0.79 -1.16; Si 2.44 -3.74 3.78; Al -2.73 0.75 -5.14; Si -3.70 -2.58 3.77; C 0.74 3.81 4.42; Ni -1.30 2.80 -5.10; Al 5.87 0.71 -1.16; Si 4.49 -1.41 3.79; Al 3.04 0.74 -5.20; Si -4.73 0.32 3.79; Ni 1.63 2.77 -5.15; Al 0.20 -3.28 -5.11; Ni -4.22 -3.25 -3.17; C -2.33 -3.71 4.43; Si 6.24 -0.85 1.21; Si -6.12 1.52 1.26; Si -0.28 -1.41 6.36; C 4.82 0.33 4.38; Ni 4.54 -3.38 -3.25; C -4.37 2.06 4.43; Al -5.64 -1.25 -3.17; Si 1.77 0.92 6.31; Al -5.64 -3.27 -1.17; Si -1.30 1.49 6.33; C 3.81 3.22 4.40; Al -2.73 -3.29 -5.12; Al 5.84 -1.28 -3.12; Ni -4.17 -1.28 -5.16; C 6.50 0.90 1.86; C -5.73 3.21 1.96; Al 5.90 -3.32 -1.16; Al 3.07 -3.30 -5.20; Ni 4.47 -1.26 -5.14; C 5.51 3.78 1.90; C 0.07 0.35 6.94; Al -5.62 2.80 -3.09; Ni -4.17 2.80 -5.11; Si 2.79 -1.99 6.32; Si -3.36 -0.83 6.34; Al 0.16 -1.27 -7.12; Al 5.95 2.77 -3.12; C -6.74 -2.03 1.84; Ni -7.11 -1.22 -1.12; Ni -1.27 0.75 -7.16; Ni 1.58 0.76 -7.18; Ni 4.50 2.76 -5.20; Si 0.75 3.82 6.31; C 1.09 -2.56 6.97; C -1.99 -1.97 7.00; C 3.14 -0.23 6.89; Si 6.52 0.90 3.76; Ni -6.98 2.83 -0.84; Si -5.73 3.21 3.82; C -3.00 0.92 6.95; Al 0.15 2.76 -7.11; Al -5.57 0.76 -5.18; C -5.39 -3.14 4.41; Si 5.51 3.79 3.79; Si -2.33 -3.70 6.32; C -0.96 3.25 6.93; C 2.11 2.67 6.92; Al -2.69 -1.28 -7.13; C 5.85 -2.56 4.38; C -6.43 -0.26 4.38; Al 3.02 -1.28 -7.18; Ni -1.27 -3.31 -7.06; Al 5.91 0.75 -5.22; Si 4.83 0.34 6.27; Si -4.37 2.06 6.32; Ni 7.27 0.73 -3.19; Si -6.76 -2.00 3.75; Si 3.81 3.23 6.29; Ni 1.60 -3.33 -7.15; Al -2.72 2.75 -7.13; Si -7.10 -3.82 1.25; Al 3.04 2.77 -7.19; Ni -4.13 0.72 -7.19; Al -5.61 -3.30 -5.20; Ni 4.46 0.76 -7.20; Al 5.90 -3.30 -5.26; C 6.87 2.64 4.41; Ni 7.28 -3.24 -3.20; C 4.16 -3.13 6.92; C -5.07 -1.39 6.94; Si 0.10 0.38 8.83; Si -5.40 -3.13 6.30; C 5.18 2.08 6.90; C -4.02 3.82 6.94; Ni -4.15 -3.29 -7.16; Si 5.85 -2.56 6.28; Si -6.43 -0.24 6.28; Ni 7.30 -1.26 -5.20; Ni 4.47 -3.33 -7.28; Al -5.57 -1.30 -7.21; Al 0.12 0.74 -9.18; C 6.19 -0.81 6.89; Si 1.11 -2.55 8.88; C -6.07 1.49 6.91; Si 3.15 -0.21 8.77; Si -1.98 -1.98 8.92; Ni 7.32 2.76 -5.17; Ni -1.30 -1.31 -9.20; Si -3.01 0.94 8.83; Al 5.86 -1.30 -7.23; Si -0.95 3.24 8.80; Ni 1.52 -1.25 -9.23; Si 2.14 2.64 8.81; Al -5.56 2.76 -7.20; C 1.47 -0.79 9.37; Al -2.67 0.69 -9.18; C -1.62 -0.19 9.49; Ni -1.25 2.76 -9.14; Al 0.13 -3.30 -9.06; Al 2.99 0.76 -9.18; C 0.42 2.12 9.45; Ni 1.57 2.80 -9.14; Si 6.88 2.65 6.30; Al 5.93 2.77 -7.24; Al -2.67 -3.35 -9.08; C -0.60 -3.14 9.56; C 3.50 1.51 9.39; Ni -4.10 -1.37 -9.20; C -2.66 2.67 9.47; Al 2.99 -3.28 -9.23; Si 4.18 -3.13 8.81; Si -5.08 -1.39 8.83; Ni 7.33 0.72 -7.21; Ni 4.39 -1.27 -9.29; Si 5.19 2.06 8.80; Ni -4.07 2.70 -9.24; Si -4.06 3.84 8.83; C 2.49 -3.70 9.49; C 4.49 -1.38 9.41; C -3.72 -2.51 9.52; C -4.70 0.35 9.46; C -7.10 -3.69 6.90; Ni 4.47 2.77 -9.24; Al -5.53 0.68 -9.20; Si 6.19 -0.79 8.77; Si -6.08 1.49 8.82; Ni 7.32 -3.29 -7.30; Al 5.89 0.72 -9.22; Ni 1.53 0.92 -11.11; Al 0.08 -1.25 -11.19; Al -5.52 -3.37 -9.27; C -5.75 3.25 9.35; C 6.55 0.93 9.40; Al 0.17 2.79 -11.16; Ni -2.12 1.26 11.24; Al 5.89 -3.32 -9.33; Ni -1.25 -3.34 -10.99; C 5.53 3.83 9.40; Ni 1.35 -3.28 -11.07; Al 2.87 -1.20 -11.23; Al -2.59 2.63 -11.16; Al -3.55 -0.80 11.22; C -6.79 -1.93 9.47; Ni -4.08 0.51 -11.11; Ni 7.31 -1.33 -9.25; Si -7.10 -3.69 8.80; Al 3.01 2.87 -11.17; Ni 4.39 0.82 -11.12; Ni 3.46 -2.69 11.24; Ni 7.39 2.72 -9.31; Ni -3.85 -3.41 -11.10; Al -5.57 -1.41 -11.25; Al 5.79 -1.26 -11.25; Al -5.41 2.61 -11.25; Al 5.94 2.72 -11.23; Ni 7.37 0.59 -11.12; Ni 6.63 -2.88 11.23"}, "run_times": ["relaxations with the learned potential PET-MAD, which propose the guest's sites, 4 runs (128 to 232 atoms): 148 to 494 s each on 16 vCPUs (AMD EPYC, Intel Xeon).", "r²SCAN relaxation, 6 runs (128 to 129 atoms): 193 to 303 s each on 8 vCPUs (AMD EPYC).", "r²SCAN single point, with a search for lower electronic states, in the DFT code, 7 runs (128 to 233 atoms): 37 to 252 s each on one H100.", "r²SCAN single point, with a search for lower electronic states, in the DFT code (129 atoms): 38 s on one H200.", "PBEsol stresses of the perfect crystal, for its lattice, in the DFT code (2 atoms): 5 s on 16 vCPUs (AMD EPYC).", "PBEsol single point, with a search for lower electronic states, in the DFT code, 2 runs (128 to 129 atoms): 22 to 26 s each on one H200.", "RPBE stresses of the perfect crystal, for its lattice, in the DFT code (2 atoms): 7 s on 16 vCPUs (AMD EPYC).", "RPBE single point, with a search for lower electronic states, in the DFT code, 5 runs (128 to 233 atoms): 22 to 42 s each on one H100.", "r²SCAN relaxation, 19 runs (232 to 233 atoms): 126 to 946 s each on 16 vCPUs (AMD EPYC, Intel Xeon).", "r²SCAN single point, with a search for lower electronic states, in the DFT code, 6 runs (232 to 233 atoms): 319 to 1,348 s each on 32 vCPUs (AMD EPYC, AMD EPYC 9755, Intel Xeon).", "PBEsol single point, with a search for lower electronic states, in the DFT code, 2 runs (232 to 233 atoms): 264 to 350 s each on 16 vCPUs (Intel Xeon).", "RPBE single point, with a search for lower electronic states, in the DFT code, 2 runs (232 to 233 atoms): 318 to 504 s each on 16 vCPUs (Intel Xeon).", "r²SCAN relaxation, 7 runs (232 to 233 atoms): 20 to 48 s each on one H100.", "PBEsol single point, with a search for lower electronic states, in the DFT code, 3 runs (232 to 233 atoms): 36 to 42 s each on one H100."]}